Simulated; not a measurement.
{"formula": "Nb3VRu2", "space_group": "Cmmm", "property": "plasma frequency and Fermi velocity", "method": {"name": "r²SCAN", "program": "The DFT code and BoltzTraP2 26.3.1", "known_error": "In our tests on 28 metals, its plasma frequencies missed the measured ones by 13% in the median and were mostly too high, most of all in the magnets Fe and FeSn, at 1.7 and 2.6 times the measured."}, "notes": ["BoltzTraP2 interpolated the bands from 351 irreducible k-points. The sums over the Fermi surface are at 300 K, without spin–orbit coupling. The plasma frequency is Drude's, unscreened. All electrons are taken to have one mean free path λ, which isn't calculated. Correlations that make electrons heavier are left out."], "values": {"plasma_frequency_eV": 4.4, "rms_fermi_velocity_1e5_m_per_s": 5.26, "resistivity_times_mean_free_path_1e-16_ohm_m2": 14.3, "lowest_plasma_frequency_eV": 3.89, "highest_plasma_frequency_eV": 4.74, "resistivity_times_mean_free_path_along_best_axis_1e-16_ohm_m2": 12.0, "resistivity_times_mean_free_path_along_worst_axis_1e-16_ohm_m2": 19.9}, "structure": {"cell": {"a": 4.463, "b": 13.418, "c": 3.136}, "sites": [["Nb", "2a", 0, 0, 0], ["Nb", "4i", 0, 0.3373, 0], ["V", "2c", 0.5, 0, 0.5], ["Ru", "4j", 0, 0.1684, 0.5]], "relaxed_in": "r²SCAN", "starting_structure": "a calculated one from the Alexandria database"}, "ground_state": {"method": "r²SCAN", "program": "dft", "energy_above_hull_meV_per_atom": 16, "magnetic_order": "none"}, "notes_on_the_results": {"notes": ["The plasma frequency is 4.74 eV along a, 4.51 along c and 3.89 along b, with a root mean square of 4.40. On their own k-mesh, these sums have 0.42 states per eV and atom at the Fermi level.", "The resistivity times λ is 12.0 × 10⁻¹⁶ Ω m² along a, 13.2 along c and 19.9 along b, with a harmonic mean of 14.3."]}, "run_times": {"this_property": ["r²SCAN single point with band energies, 2 runs (6 atoms, 486 k-points): 18 s (bands at 149 k-points) and 27 s (bands at 320 k-points) on 4 vCPUs (AMD EPYC).", "r²SCAN single point with band energies (6 atoms, 486 k-points, bands at 351 k-points): 9 s on 16 vCPUs (AMD EPYC).", "BoltzTraP2, band interpolation and Boltzmann transport, 2 runs (6 atoms, 8 bands): 10 s (351 irreducible k-points) and 11 s (149 irreducible k-points) on 4 vCPUs (AMD EPYC).", "Together these used 6.8 vCPU-minutes."]}}